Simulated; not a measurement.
{"formula": "SiAs4Se8", "space_group": "F-43m", "property": "infrared spectrum", "method": {"name": "r²SCAN+rVV10, from the harmonic vibrations at Γ and the Born charges, with the response to a field in r²SCAN", "program": "dft", "known_error": "In our tests of r²SCAN on 200 measured infrared and Raman lines of 41 crystals, half of the frequencies were within 1.6% and nine in ten within 7%, soft ones worst, but no intensity was compared with a measurement."}, "notes": ["By symmetry, the optical modes are 3A1 + 3E, seen in Raman spectra alone; 6T2, seen in both Raman and infrared spectra; and 3T1, seen in neither.", "Only a few kinds of bond are examined in naming a mode's motion, so it may also stretch others.", "The lines are at their harmonic, transverse frequencies. Stability away from Γ wasn't calculated. Intensities are areas, averaged over directions and for a mole of the formula as it's written. A relative one has the largest as 100, and is null where symmetry forbids the line. Only the main shares of the kinetic energy are given."], "caution": "The crystal's structure or ground state is in some doubt; see the notes after the results.", "values": {"infrared_active_lines": 6, "strongest_line_cm-1": 175, "its_intensity_km_per_mol": 1999, "total_intensity_km_per_mol": 5585, "highest_polar_longitudinal_frequency_cm-1": 389, "lines": [{"frequency_cm-1": 50, "symmetry": "T1", "relative_intensity": null, "raman_active": false, "kinetic_energy": "As 75%, Se 25%"}, {"frequency_cm-1": 86, "symmetry": "T1", "relative_intensity": null, "raman_active": false, "kinetic_energy": "Se 95%", "motion": "turns SiSe₄ groups"}, {"frequency_cm-1": 88, "symmetry": "E", "relative_intensity": null, "raman_active": true, "kinetic_energy": "As 95%"}, {"frequency_cm-1": 91, "symmetry": "T2", "relative_intensity": 71, "raman_active": true, "kinetic_energy": "Se 51%, As 40%"}, {"frequency_cm-1": 107, "symmetry": "T2", "relative_intensity": 10, "raman_active": true, "kinetic_energy": "Se 80%, As 20%"}, {"frequency_cm-1": 111, "symmetry": "E", "relative_intensity": null, "raman_active": true, "kinetic_energy": "Se 99%", "motion": "bends SiSe₄ groups"}, {"frequency_cm-1": 144, "symmetry": "T1", "relative_intensity": null, "raman_active": false, "kinetic_energy": "Se 80%, As 20%", "motion": "stretches As–Se"}, {"frequency_cm-1": 144, "symmetry": "E", "relative_intensity": null, "raman_active": true, "kinetic_energy": "Se 96%"}, {"frequency_cm-1": 159, "symmetry": "T2", "relative_intensity": 2, "raman_active": true, "kinetic_energy": "Se 89%", "motion": "bends SiSe₄ groups"}, {"frequency_cm-1": 166, "symmetry": "A1", "relative_intensity": null, "raman_active": true, "kinetic_energy": "Se 75%, As 25%"}, {"frequency_cm-1": 175, "symmetry": "T2", "relative_intensity": 100, "raman_active": true, "kinetic_energy": "Se 62%, As 38%", "motion": "stretches As–Se"}, {"frequency_cm-1": 227, "symmetry": "A1", "relative_intensity": null, "raman_active": true, "kinetic_energy": "Se 81%, As 19%"}, {"frequency_cm-1": 234, "symmetry": "A1", "relative_intensity": null, "raman_active": true, "kinetic_energy": "As 56%, Se 44%", "motion": "stretches As–Se"}, {"frequency_cm-1": 242, "symmetry": "T2", "relative_intensity": 30, "raman_active": true, "kinetic_energy": "As 65%, Se 35%", "motion": "stretches As–Se"}, {"frequency_cm-1": 381, "symmetry": "T2", "relative_intensity": 67, "raman_active": true, "kinetic_energy": "Si 82%, Se 16%", "motion": "stretches Si–Se antisymmetrically"}]}, "structure": {"cell": {"a": 10.911}, "sites": [["Si", "4a", 0, 0, 0], ["As", "16e", 0.3853, 0.3853, 0.3853], ["Se", "16e", 0.1207, 0.1207, 0.1207], ["Se", "16e", 0.6193, 0.6193, 0.6193]], "relaxed_in": "r²SCAN+rVV10", "starting_structure": "a calculated one from the Open Quantum Materials Database"}, "ground_state": {"method": "r²SCAN+rVV10", "program": "dft", "energy_above_hull_meV_per_atom": 49, "magnetic_order": "none"}, "notes_on_the_results": {"notes": ["The Born charges, as means over directions and each element's atoms, are 2.40 for Si, 4.17 for As and −2.38 for Se. A line's dipole needn't follow from the mean Born charges, since their principal values run from 3.06 to 6.38 for As and from −3.95 to −1.05 for Se. A flat surface's strongest phonon polariton, at which the permittivity is −1, lies at 196 cm⁻¹.", "The remaining notes are on the crystal's structure and ground state.", "At its size, the gap in r²SCAN+rVV10 is typically 20 to 40% too narrow, by our tests, and can be under half the real one."]}, "run_times": {"this_property": ["r²SCAN+rVV10 finite-difference Γ-point phonons with their ground state (13 atoms, 4×4×4 k-mesh): 46 s on 16 vCPUs (AMD EPYC).", "r²SCAN DFPT permittivity and Born charges with their ground state (13 atoms, 4×4×4 k-mesh, 6×6×6 k-mesh for the density and further k-points of its own for the field's response): 38 s on 16 vCPUs (AMD EPYC).", "Together these used 22 vCPU-minutes."]}}